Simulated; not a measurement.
{"formula": "Y2MnS4", "space_group": "Fd-3m", "property": "refractive index and optical absorption", "method": {"name": "r²SCAN by independent particles, moved to HSE06's gap, without excitons, local fields, phonons or spin–orbit coupling", "program": "dft", "known_error": "We have no test on magnets, and in our tests on 54 other crystals with direct gaps over 1.2 eV, it missed the refractive index measured below the gap by 3% on average."}, "notes": ["In a magnet one shift for all transitions is crude, and those within an ion's own shell, which colour many such crystals, are missing. Its magnetic order, with its orbitals, has less symmetry than the given structure, and so adds to any difference between polarisations. Domains, or warmth, would average that part out.", "The onsets share the error of HSE06's gap. In our tests on eight chalcogenides of divalent manganese, HSE06 missed the measured gap by 0.3 eV on average, and was about 1 eV too narrow in the one oxide.", "The remaining notes are on the crystal's structure and ground state.", "r²SCAN can choose the wrong magnetic order, or give one to a crystal that really has none."], "caution": "Some of these results are doubtful; see the notes after them.", "structure": {"origin_choice": 2, "cell": {"a": 11.09}, "sites": [["Y", "16c", 0, 0, 0], ["Mn", "8b", 0.375, 0.375, 0.375], ["S", "32e", 0.2466, 0.2466, 0.2466]], "relaxed_in": "r²SCAN", "starting_structure": "a calculated one from the Alexandria database"}, "values": {"refractive_index_at_long_wavelengths": 2.33, "electronic_permittivity": 5.41, "refractive_index_at_589_nm": 2.46, "abbe_number": null, "onset_of_direct_absorption_at_1_per_μm_eV": 2.96, "onset_above_band_gap_eV": 0.43, "onset_of_direct_absorption_at_10_per_μm_eV": 3.74, "direct_absorption_at_589_nm_per_μm": 0, "efficiency_of_an_ideal_solar_cell_0.5_μm_thick_by_direct_absorption_percent": 6.2}, "ground_state": {"method": "r²SCAN", "program": "dft", "energy_above_hull_meV_per_atom": 21, "magnetic_order": "antiferromagnetic"}, "notes_on_the_results": {"notes": ["Every transition is moved up by 0.66 eV, which makes the least direct gap 2.53 eV, as in HSE06. That is also its band gap.", "The transition across r²SCAN's least direct gap is weak: its Kane energy 2|p|²/m is 0.20 eV, as a mean over polarisations. The first transition at that point whose mean Kane energy is 1 eV or more lies 1.17 eV higher.", "Direct absorption that is under 1 per μm, but can still matter in a thick piece, begins at the least direct gap of 2.53 eV.", "Some polarisation reaches 1 per μm at 2.70 eV, and at 3.31 eV all of them do, a spread of 0.60 eV. In between, the strongest absorption falls back to 1.1 per μm, at 3.24 eV.", "Up to 10 eV, the mean ε₂, smoothed, has peaks of 7.1 at 4.2 eV and 7.9 at 7.6 eV.", "The mean index rises by 0.1310 from 656 to 486 nm, for an Abbe number of 11.2, which doesn't count, since the crystal absorbs at or near those wavelengths.", "Sunlight (AM1.5G) offers 5.8 mA/cm² above the band gap of 2.53 eV, of which a film 500 nm thick on a mirror, with no reflection at its front, absorbs 3.0. With only the radiative loss of a perfect absorber with that gap, a film's efficiency would be 6.2%.", "The order of its spins splits polarisations that the given structure makes alike, so the spread of the onsets is unsure, and the birefringence may owe something to that order.", "The remaining notes are on the crystal's structure and ground state.", "Without a U, the gap in r²SCAN of a compound with moments on an open d shell can be several times too narrow."]}, "run_times": {"this_property": ["HSE06 single point with band energies (28 atoms, 18 k-points, bands at 5 k-points, spin-polarised): 78 s on 32 vCPUs (AMD EPYC).", "r²SCAN single point with independent-particle optics, 2 runs (28 atoms, 64 k-points, spin-polarised): 98 s (1 k-point for the optics, 108 empty bands) and 43 min (185 empty bands) on 16 vCPUs (AMD EPYC).", "Together these used 13 vCPU-hours."]}}